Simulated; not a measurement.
{"formula": "Y2Ru3Al", "space_group": "R-3m", "property": "Mössbauer parameters", "of": {"nucleus": "99Ru"}, "method": {"name": "r²SCAN", "program": "dft", "known_error": "In our tests its isomer shifts missed 11 measured ones by 0.06 mm/s on average, of a range of 1.9."}, "notes": ["The parameters are for atoms at rest. Velocities are for the γ ray of 89.4 keV. The coupling is eQVzz, for the excited level's tabulated quadrupole moment Q of +231 mb (Stone, IAEA, INDC(NDS)-0833, 2021).", "The hyperfine field rests on the calculated magnetic order, leaves out its orbital and dipolar parts, which can be as large, and isn't given as a value. In our tests on two oxides, with parallel spins, it was 0.9 and 2.9 times the measured one.", "The isomer shift is against Ru metal, from the density at the nucleus by a straight line that is fitted to the measured shifts of 11 sites. Four of those are complex ions, which we calculated in salts of our own choice. We haven't compared this nucleus's calculated couplings with measured ones.", "The gradients are those of the magnetic state, whose order, uneven filling of the orbitals or slight distortion can give a site a gradient or an asymmetry that the structure's symmetry forbids.", "Where the asymmetry is near 1, the signs and Vzz's axis say little.", "The remaining notes are on the crystal's structure and ground state.", "r²SCAN can give a metal moments that are too large, or that the real one lacks, and can choose the wrong order."], "caution": "The crystal's structure or ground state is in some doubt; see the notes after the results.", "values": {"sites": {"Ru": {"isomer_shift_mm_per_s": -0.01, "quadrupole_coupling_mm_per_s": -0.52, "Vzz_1e21_V_per_m2": -6.74, "asymmetry": 0.95, "Vzz_axis": "at 39° to its shortest bond (to Al)", "contact_hyperfine_field_T": null}}}, "structure": {"cell": {"a": 5.43, "c": 12.693}, "sites": [["Y", "6c", 0, 0, 0.3756], ["Ru", "9d", 0.5, 0, 0.5], ["Al", "3a", 0, 0, 0]], "relaxed_in": "r²SCAN", "starting_structure": "a calculated one from the Alexandria database"}, "ground_state": {"method": "r²SCAN", "program": "dft", "energy_above_hull_meV_per_atom": 0, "magnetic_order": "ferromagnetic", "kind_of_order_is_decided_in_this_method": false}, "notes_on_the_results": {"notes": ["At Ru the calculation gives a contact hyperfine field of −19.4 T, counted as positive along the crystal's net spin moment.", "By Löwdin's projections, Ru's d orbitals hold 7.37 electrons, and dxy + dx²−y² − (dxz + dyz)/2 − dz² is +0.23, with z along the axis of Vzz. These counts move charge from anions to cations, so they compare only between sites with like neighbours, and to about 0.03 electron. A positive imbalance makes Vzz more positive, but uneven p orbitals, which aren't counted, often outweigh it.", "The remaining notes are on the crystal's structure and ground state.", "The magnetic order is undecided, since the lowest states are too close to rank with confidence.", "The ground state leaves out spin–orbit coupling, which is strong on Ru, and can change or remove the moments, and with them the order and any gap."]}, "run_times": {"this_property": ["r²SCAN single point with electric field gradients, 2 runs (6 atoms, spin-polarised): 28 s (12×12×12 k-mesh) and 51 s (16×16×16 k-mesh) on 16 vCPUs (AMD EPYC).", "r²SCAN single point (6 atoms, 1,024 k-points, spin-polarised): 46 s on 4 vCPUs (AMD EPYC).", "Together these used 24 vCPU-minutes."]}}